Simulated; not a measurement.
{"formula": "Li6NClF2", "space_group": "C2/m", "property": "spin–orbit splittings at the band edges", "method": {"name": "r²SCAN with spin–orbit coupling", "program": "dft", "known_error": "In our tests on 11 semiconductors with no atom heavier than tellurium, r²SCAN's split-off energies were typically 5% under the measured ones (in Carrier and Wei, arXiv:cond-mat/0403409), while its gaps are usually too narrow, and its spin splittings have had only one test against measurement (Sakano et al., arXiv:1205.3005)."}, "notes": ["The bands, and so the gap, were made self-consistent with spin–orbit coupling, with no atom moved.", "The crystal has an inversion, which with time reversal keeps every level twofold, so no band's spins are split.", "The remaining notes are on the crystal's structure and ground state.", "The gap in r²SCAN is typically 20 to 30% too narrow, by our tests."], "values": {"r²SCAN_gap_without_the_coupling_eV": 2.34, "r²SCAN_gap_with_the_coupling_eV": 2.33, "valence_top_at": "Γ", "conduction_bottom_at": "Γ", "valence_spin_splitting_meV": 0, "valence_spin_splitting_coefficient_α_eV_Å": 0, "conduction_spin_splitting_meV": 0, "conduction_spin_splitting_coefficient_α_eV_Å": 0}, "structure": {"cell": {"a": 10.295, "b": 5.175, "c": 5.373, "beta": 117.03}, "sites": [["Li", "4i", 0.1271, 0, 0.8283], ["Li", "8j", 0.1197, 0.2374, 0.2883], ["N", "2a", 0, 0, 0], ["Cl", "2d", 0, 0.5, 0.5], ["F", "4i", 0.2345, 0, 0.6311]], "relaxed_in": "r²SCAN", "starting_structure": "a calculated one from the Alexandria database"}, "ground_state": {"method": "r²SCAN", "program": "dft", "energy_above_hull_meV_per_atom": 78, "magnetic_order": "none"}, "notes_on_the_results": {"notes": ["Without the coupling, the valence edge at Γ has three levels within 257 meV. With it, the second pair of levels there lies 237 meV lower than the first, and the third 258 meV lower. The closest fit to one threefold level has a split-off energy of 14 meV. That doesn't count as a value, since unrelated levels can fit so small an energy by chance.", "Without the coupling, the conduction edge isn't a threefold level that lies clear of the other bands, so it gets no split-off energy."]}, "run_times": {"this_property": ["r²SCAN+SOC single point with band energies (10 atoms, 72 k-points, with a search for the band edges over many further k-points): 9 s on 16 vCPUs (Intel Xeon)."]}}